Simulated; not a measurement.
{"formula": "Ca3Ce2UN6", "space_group": "C2/m", "property": "Bader charges", "method": {"name": "r²SCAN, with Bader's analysis of the density", "program": "our DFT code", "known_error": "In our tests on over 100 crystals, our DFT code's and VASP's mean charges of an element differed by 0.01 e in the median, and by about 0.3 e at most, in perchlorates, where our DFT code's match a calculation with all the electrons."}, "notes": ["A Bader charge is not an oxidation state: in a salt it's usually smaller, and in an alloy it also counts how the atoms share the space.", "Our own script averages the atoms' charges, and gives any maximum of the density on a bond between two like atoms of a non-metal or metalloid to those atoms.", "Electrons between the atoms, as in an electride, count as an atom's unless the density has a maximum there.", "The values leave out spin–orbit coupling.", "The remaining notes are on the crystal's structure and ground state.", "r²SCAN leaves the 4f electron of trivalent Ce at the Fermi level, which can make an insulator a metal. A partly filled 4f shell has several states in r²SCAN, and a calculation can end in one that is up to 0.1 eV per atom above the lowest.", "A partly filled 5f shell has several states in r²SCAN, and a calculation can end in one that is up to 0.1 eV per atom above the lowest, with another gap and another ranking of the magnetic orders. In our tests, r²SCAN's volumes for metals with moments on uranium ran from 4% too small to 7% too large. In our tests against measurement, r²SCAN bound U₂N₃ too strongly, by 0.12 to 0.15 eV per atom, though it had UN's formation energy right.", "DFT can miss strong correlation in the 5f bands of uranium, so the real states at the Fermi level may be quite different.", "r²SCAN can give a metal moments that are too large, or that the real one lacks, and can choose the wrong order."], "caution": "The crystal's structure or ground state is in some doubt; see the notes after the results.", "structure": {"cell": {"a": 6.165, "b": 10.682, "c": 6.06, "beta": 109.87}, "sites": [["Ca", "2a", 0, 0, 0], ["Ca", "4g", 0, 0.3362, 0], ["Ce", "4h", 0, 0.167, 0.5], ["U", "2d", 0, 0.5, 0.5], ["N", "4i", 0.2603, 0, 0.717], ["N", "8j", 0.2301, 0.3438, 0.722]], "relaxed_in": "r²SCAN", "starting_structure": "a calculated one from the Alexandria database"}, "values": {"mean_charges_e": {"Ca": 1.46, "Ce": 1.91, "U": 2.31, "N": -1.75}, "mean_basin_volumes_Å3": {"Ca": 12.7, "Ce": 17.4, "U": 16.3, "N": 16.4}}, "ground_state": {"method": "r²SCAN", "program": "our DFT code", "energy_above_hull_meV_per_atom": 7, "magnetic_order": "ferrimagnetic", "kind_of_order_is_decided_in_this_method": false}, "notes_on_the_results": {"notes": ["The remaining notes are on the crystal's structure and ground state.", "The ground state's moments on uranium are the spins alone, without the orbital moments that spin–orbit coupling brings. The real moments on uranium, and their order, may be quite different, and in many such metals they vanish."]}, "run_times": {"this_property": ["Our DFT code, r²SCAN single point with Bader charges (12 atoms, 8×8×8 k-mesh, spin-polarised): 82 s on 16 vCPUs (Intel Xeon)."]}}